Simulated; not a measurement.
{"material": "amorphous Sn₇₂Ge₂₈ oxide", "family": "amorphous oxide semiconductors", "design": {"base": "Sn", "second": "Ge", "second_percent": 28, "third": null, "third_percent": 0, "fourth": null, "fourth_percent": 0}, "nominal_atomic_percent": {"Ge": 9.33, "O": 66.67, "Sn": 24.0}, "method": "One cell of this glass, which learned potentials quenched from the melt and DFT then relaxed. One cell's values scatter about the glass's. Springs kept the hot anions from pairing. So fast a quench leaves more disorder than a real glass has, and the composition may really crystallise or unmix. VASP then calculated the cells in r²SCAN+rVV10 at one k-point, without spin. A cell counts as relaxed if no force is over 0.15 eV/Å. A learned potential proposes how the ions follow a strain or a field, and directions in which it slides are pinned. That can leave one cell's modulus a fifth too high. The moduli are Voigt's averages, an upper bound. Neighbours are counted within 1.32 times the cation's usual distance to its three nearest anions, and their means are over the cations. The mean bond length averages each kind of bond's median. The formation energy is from the elements' crystals and molecules, whose runs had their own cutoff and k-meshes, with no correction. The electrons' responses are plain r²SCAN's. ε∞ is from our DFT code, by perturbation theory on a 3×3×3 mesh, with the cells as VASP had relaxed them. The ions' part of κ is VASP's, with Born charges from a finite field at one k-point. The spectrum is VASP's, of independent electrons on a 3×3×3 mesh, with the empty bands raised by HSE06's shift. Tauc's line is fitted where α is 30,000 to 200,000 per cm, and no gap is given where it ends well below the cells' lowest transitions. The index is at 633 nm, from our DFT code's ε∞, with that spectrum's dispersion.", "check_against_measurements": {"summary": "Against measurements on dense films and bulk glasses of oxides and oxynitrides, this method's mean error, and its root-mean-square error in a change, were: density 1% low and 5% (45 cases); Young's modulus 18% low and 21% (29 cases); index 1% high and 3% (34 cases); dielectric constant κ 3% low and 37% (76 cases); Tauc gap 13% low and 23% (31 cases, and 1 with no value). Over amorphous materials of all sorts, they were 1% high and 2% for 50 bond lengths, and 1% high and 13% for 53 coordination numbers. No formation energy or thermal conductivity was compared. Those cases had ε∞ from VASP's finite field at one k-point, so the index and κ with our DFT code's ε∞ haven't been compared with measurements.", "properties": {"density": {"bar": "met", "least_change_taken_as_resolved": "12%"}, "Young's modulus": {"bar": "missed, with an error in a change of 21% (23% among films), against a bar of 11% and 64% for predicting no change", "least_change_taken_as_resolved": "26%"}, "refractive index": {"bar": "missed, with an error in a change of 4.1% among films, against a bar of 3.5% and 19% for predicting no change", "least_change_taken_as_resolved": "7%"}, "dielectric constant κ": {"bar": "missed, with an error in a change of 37% (45% among films), against a bar of 15% and 90% for predicting no change", "least_change_taken_as_resolved": "57%"}, "mean bond length": {"bar": "missed, with an error in a change of 2.7% among films, against a bar of 2% and 22% for predicting no change", "least_change_taken_as_resolved": "4%"}, "mean coordination number": {"bar": "missed, with an error in a change of 13% (15% among films), against a bar of 10% and 69% for predicting no change", "least_change_taken_as_resolved": "17%"}}}, "atoms_in_the_cell": {"Ge": 9, "O": 66, "Sn": 24}, "density_g_per_cm3": 5.409, "mean_coordination": 5.242, "mean_bond_length_angstrom": 1.994, "formation_energy_ev_per_atom": -1.673, "static_dielectric_constant": 10.998, "refractive_index": 1.938, "electronic_dielectric_constant": 3.606, "hse06_gap_between_levels_at_gamma_ev": 2.559, "failures": ["It gave no elastic constants. They came out unstable, which this method's noise can cause."], "structure_from_the_learned_potential": {"cubic_cell_side_angstrom": 11.2, "positions_angstrom": {"Ge": [[1.77, 5.95, 2.799], [9.605, 8.743, 5.428], [9.11, 10.488, 8.514], [8.739, 4.715, 0.041], [1.618, 2.458, 3.508], [6.94, 5.948, 3.872], [5.397, 1.068, 5.442], [4.936, 0.59, 9.26], [3.731, 4.49, 8.519]], "O": [[1.185, 8.29, 10.427], [3.248, 10.076, 0.757], [8.362, 2.816, 3.984], [10.043, 8.624, 1.078], [11.093, 2.435, 2.902], [10.9, 5.74, 7.741], [8.863, 7.637, 9.529], [0.994, 4.802, 10.993], [7.338, 9.346, 0.473], [10.503, 2.493, 10.244], [2.63, 9.454, 8.226], [2.526, 9.864, 5.586], [8.557, 6.307, 0.871], [10.766, 11.175, 1.52], [8.126, 9.576, 5.301], [7.586, 9.846, 8.097], [9.566, 0.835, 7.953], [9.601, 3.754, 1.256], [4.112, 2.845, 0.944], [6.558, 7.392, 4.89], [2.532, 1.08, 2.982], [8.517, 1.258, 1.038], [4.097, 7.772, 5.701], [3.58, 2.776, 8.145], [6.623, 1.82, 6.472], [5.459, 10.171, 9.907], [6.759, 3.324, 1.524], [9.433, 7.232, 6.399], [1.954, 7.787, 2.89], [0.79, 2.948, 7.999], [4.876, 5.047, 7.352], [10.577, 9.386, 8.292], [9.328, 10.337, 10.295], [2.92, 5.901, 1.473], [7.235, 4.557, 10.379], [10.377, 4.495, 5.157], [7.985, 8.078, 2.794], [5.28, 8.334, 7.823], [5.449, 10.417, 5.223], [5.72, 7.641, 10.799], [0.685, 11.088, 10.111], [3.373, 0.639, 10.11], [1.763, 5.938, 4.659], [3.717, 1.44, 5.511], [4.74, 0.195, 7.575], [10.506, 7.775, 4.191], [1.297, 0.525, 7.398], [2.08, 3.99, 2.737], [5.311, 0.563, 1.357], [5.995, 1.862, 9.731], [1.351, 2.751, 5.186], [6.014, 5.962, 2.417], [9.753, 5.084, 9.828], [4.223, 4.502, 10.239], [5.789, 1.774, 3.904], [6.45, 4.903, 5.198], [8.436, 4.226, 7.328], [10.696, 10.055, 5.723], [1.605, 2.172, 0.615], [1.077, 7.785, 6.34], [2.24, 5.33, 8.378], [8.641, 5.662, 3.481], [11.162, 5.693, 2.48], [7.612, 10.845, 2.851], [7.064, 6.716, 8.028], [5.484, 8.766, 2.389]], "Sn": [[10.712, 1.85, 0.91], [5.611, 6.678, 6.6], [2.279, 9.953, 10.16], [7.638, 3.355, 5.807], [6.736, 9.344, 3.942], [0.97, 9.755, 6.994], [9.769, 7.161, 2.421], [8.926, 10.47, 1.214], [0.518, 4.574, 9.144], [11.172, 6.166, 5.769], [10.482, 8.636, 10.278], [3.249, 1.011, 1.119], [5.329, 9.887, 0.713], [4.19, 9.634, 6.779], [5.769, 3.355, 11.029], [6.78, 8.426, 9.245], [7.061, 1.615, 2.44], [2.353, 7.985, 4.771], [2.353, 2.124, 6.742], [9.886, 4.018, 3.313], [8.912, 6.002, 8.134], [0.068, 1.3, 8.874], [6.794, 7.374, 1.255], [2.603, 4.119, 0.651]]}}, "structure_relaxed_by_dft": {"cubic_cell_side_angstrom": 11.185, "positions_angstrom": {"Ge": [[1.771, 5.943, 2.789], [9.583, 8.736, 5.431], [9.086, 10.492, 8.496], [8.729, 4.708, 0.045], [1.628, 2.452, 3.515], [6.928, 5.92, 3.859], [5.388, 1.068, 5.448], [4.926, 0.6, 9.238], [3.724, 4.494, 8.511]], "O": [[1.183, 8.268, 10.398], [3.245, 10.056, 0.758], [8.355, 2.811, 3.967], [10.038, 8.616, 1.074], [11.088, 2.427, 2.904], [10.887, 5.728, 7.722], [8.848, 7.632, 9.518], [0.992, 4.771, 10.988], [7.331, 9.333, 0.458], [10.477, 2.475, 10.238], [2.631, 9.439, 8.216], [2.526, 9.856, 5.57], [8.552, 6.304, 0.87], [10.75, 11.152, 1.536], [8.104, 9.578, 5.302], [7.558, 9.843, 8.088], [9.554, 0.853, 7.926], [9.598, 3.747, 1.255], [4.123, 2.844, 0.957], [6.552, 7.373, 4.875], [2.541, 1.074, 2.975], [8.508, 1.259, 1.032], [4.09, 7.746, 5.687], [3.583, 2.77, 8.145], [6.628, 1.807, 6.48], [5.434, 10.155, 9.887], [6.769, 3.33, 1.518], [9.404, 7.224, 6.404], [1.924, 7.787, 2.893], [0.795, 2.944, 8.002], [4.836, 5.051, 7.312], [10.554, 9.383, 8.27], [9.309, 10.341, 10.281], [2.927, 5.908, 1.459], [7.222, 4.57, 10.364], [10.357, 4.484, 5.153], [7.979, 8.078, 2.786], [5.277, 8.321, 7.808], [5.431, 10.399, 5.213], [5.7, 7.63, 10.782], [0.683, 11.06, 10.11], [3.359, 0.646, 10.094], [1.759, 5.92, 4.658], [3.712, 1.483, 5.5], [4.732, 0.2, 7.549], [10.478, 7.75, 4.195], [1.304, 0.52, 7.402], [2.087, 3.988, 2.74], [5.313, 0.565, 1.348], [6.0, 1.856, 9.729], [1.331, 2.739, 5.193], [5.999, 5.94, 2.397], [9.747, 5.085, 9.819], [4.227, 4.502, 10.228], [5.783, 1.767, 3.901], [6.451, 4.875, 5.194], [8.418, 4.223, 7.329], [10.689, 10.049, 5.694], [1.611, 2.163, 0.604], [1.078, 7.774, 6.342], [2.229, 5.336, 8.382], [8.634, 5.651, 3.469], [11.147, 5.683, 2.478], [7.601, 10.826, 2.842], [7.047, 6.693, 8.024], [5.47, 8.751, 2.384]], "Sn": [[10.709, 1.844, 0.919], [5.615, 6.667, 6.584], [2.284, 9.931, 10.147], [7.653, 3.332, 5.805], [6.72, 9.334, 3.938], [0.968, 9.743, 6.975], [9.757, 7.154, 2.415], [8.912, 10.456, 1.211], [0.512, 4.577, 9.137], [11.148, 6.161, 5.756], [10.468, 8.635, 10.258], [3.255, 1.011, 1.112], [5.325, 9.874, 0.71], [4.183, 9.616, 6.769], [5.77, 3.355, 11.014], [6.768, 8.415, 9.234], [7.06, 1.62, 2.443], [2.35, 7.967, 4.767], [2.345, 2.125, 6.745], [9.885, 4.012, 3.304], [8.902, 6.0, 8.13], [0.067, 1.295, 8.872], [6.785, 7.362, 1.25], [2.615, 4.118, 0.655]]}}, "run_times": ["r²SCAN response to a field in our DFT code, 4 runs (99 to 102 atoms): 27 to 33 s each on one H100."]}